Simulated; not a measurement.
{"formula": "Ca4Al2Sn5", "space_group": "P2/m", "property": "electric field gradients and quadrupole couplings", "method": {"name": "r²SCAN", "program": "dft", "known_error": "In our tests on 74 crystals, 83 quadrupole couplings of various elements lay typically 10% from the measured ones, and within 25% four times in five, though small ones can be far off."}, "notes": ["The gradients are for atoms at rest. Vzz is the tensor's principal value of largest size. A coupling is the size of eQVzz/h, for the isotope's tabulated quadrupole moment Q (Stone, IAEA, INDC(NDS)-0833, 2021). A site's number counts its element's sites in the structure's order.", "Spin–orbit coupling is left out, which can move the gradients at and beside Sn. In our tests it moved some heavy elements' by next to nothing, and Bi's in Bi₂Se₃ by over half."], "caution": "Some of these results are doubtful; see the notes after them.", "values": {"sites": {"Ca1": {"Vzz_1e21_V_per_m2": 0.54, "asymmetry": 0.91, "isotope": "43Ca", "quadrupole_coupling_size_MHz": 0.535, "highest_NQR_line_MHz": 0.104}, "Ca2": {"Vzz_1e21_V_per_m2": 0.4, "asymmetry": 0.09, "isotope": "43Ca", "quadrupole_coupling_size_MHz": 0.396, "highest_NQR_line_MHz": 0.085}, "Al": {"Vzz_1e21_V_per_m2": -2.06, "asymmetry": 0.7, "Vzz_axis": "towards a neighbouring Al", "isotope": "27Al", "quadrupole_coupling_size_MHz": 7.3, "highest_NQR_line_MHz": 2.03}, "Sn1": {"Vzz_1e21_V_per_m2": -22.1, "asymmetry": 0.99}, "Sn2": {"Vzz_1e21_V_per_m2": 16.1, "asymmetry": 0.37}, "Sn3": {"Vzz_1e21_V_per_m2": 10.3, "asymmetry": 0.7}}}, "structure": {"cell": {"a": 7.645, "b": 4.619, "c": 8.802, "beta": 90.79}, "sites": [["Ca", "2m", 0.2397, 0, 0.3776], ["Ca", "2m", 0.2766, 0, 0.8693], ["Al", "2n", 0.4218, 0.5, 0.6227], ["Sn", "1b", 0, 0.5, 0], ["Sn", "2n", 0.0761, 0.5, 0.6543], ["Sn", "2n", 0.382, 0.5, 0.1251]], "relaxed_in": "r²SCAN", "starting_structure": "a calculated one from the Alexandria database"}, "ground_state": {"method": "r²SCAN", "program": "dft", "energy_above_hull_meV_per_atom": 76, "magnetic_order": "none"}, "notes_on_the_results": {"notes": ["By Löwdin's projections, Al's p orbital along the axis of Vzz holds 0.84 electrons, and the two across it 0.81 each on average. These counts move charge from anions to cations, so they compare only between sites with like neighbours, and to about 0.03 electron. In our tests an imbalance of under 0.2 electron followed the gradient poorly.", "At Ca1, Ca2, Sn1, Sn2 and Sn3, a coarser mesh of k-points may change the gradient by up to a quarter, or by 0.04 × 10²¹ V/m² where it is small.", "Where the asymmetry is near 1, Vzz's sign and axis say little."]}, "run_times": {"this_property": ["r²SCAN single point with electric field gradients, 2 runs (11 atoms): 14 s (288 k-points) and 35 s (600 k-points) on 16 vCPUs (Intel Xeon).", "r²SCAN single point (11 atoms, 288 k-points): 26 s on 16 vCPUs (Intel Xeon).", "Together these used 20 vCPU-minutes."]}}